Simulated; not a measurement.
{"series": "Crystals of M(C9H15O2)3(phen) (C9H15O2 is CC(C)C(=O)C=C([O-])C(C)C; phen is c1cnc2c(c1)ccc1cccnc12)", "what_changes": "the metal M, or the crystal's form", "about": "These values are gathered from the members' own records, and the series may have further members that aren't given here. A pair of members is compared in the methods that have both. The methods disagree on it if two put it in opposite orders, each by more than any stated margin, and it's otherwise too close to tell if one is within that margin. Signs are counted likewise. A percentage is null where the mean size is within the margin. Agreement between methods doesn't show that they're right.", "quantities": [{"quantity": "the static energy of sublimation, in kJ/mol", "methods_and_checks": ["Plane-wave PAW DFT in VASP 6.6.1, at 520 eV, without spin–orbit coupling. rev-vdW-DF2 relaxed the crystal, with its cell and in its starting symmetry unless a mode at Γ proved clearly unstable, and the free molecule. r²SCAN-D4, r²SCAN+rVV10 and, in all but the dearest crystals, PBE0-D4 are single points on those structures. The compound is taken to stay this crystal and to evaporate whole: melting, other crystal forms, the loss of a ligand and decomposition weren't calculated, so a value doesn't show that it can be sublimed. In a check against measurements, rev-vdW-DF2 met our marks for enthalpies and temperatures, but missed our mark for changes between like compounds. They're mostly halides, carbonyls, cyclopentadienyls and β-diketonates, with no amide or alkoxide. Some vibrations, single points and gases' shapes were redone after its first scores. On 69 measured crystals the enthalpy's mean error was 13% in rev-vdW-DF2, 13% in r²SCAN-D4, 19% in r²SCAN+rVV10 and 11% in PBE0-D4, with biases of +8%, +3%, +17% and +3%. Part of that is the measurements', as two of one compound differ by 13% on average, in the 39 that have several. In rev-vdW-DF2 the change between 92 like pairs was off by 14 kJ/mol (81% of its mean size), with the right sign in 40 of the 53 changes of 10 kJ/mol or more. On 29, the kelvins at which a measured pressure is reached were off by 8%, 12%, 8% and 12%, in that order of methods, and the pressures by a mean 1.0, 1.6, 1.0 and 1.7 powers of ten. For the 16 metal-organics, hypothetical packings included, log10 of the calculated pressure over the measured one averaged +1.2, +1.9, +0.1 and +2.4, and 9 M(acac)3's entropies of sublimation were 12 to 20% too high, which r²SCAN+rVV10's high enthalpies offset. Hypothetical packings were off by 24% in 25 enthalpies and 15% in 6 temperatures, in rev-vdW-DF2. The worst temperature, ZrBr4's, was off by -44%."], "members": [{"member": "Y(C9H15O2)3(phen) in P2_1/c, hypothetical, packed as its analogue in COD 7229401", "rev-vdW-DF2": 198.4, "r²SCAN-D4": 177.7, "r²SCAN+rVV10": 206.5}, {"member": "La(C9H15O2)3(phen) in P2_1/c, hypothetical, packed as its analogue in COD 7229401", "rev-vdW-DF2": 199.2, "r²SCAN-D4": 179.3, "r²SCAN+rVV10": 206.1}, {"member": "Gd(C9H15O2)3(phen) in P2_1/c, hypothetical, packed as its analogue in COD 7229401", "rev-vdW-DF2": 199.1, "r²SCAN-D4": 179.0, "r²SCAN+rVV10": 207.2}, {"member": "Lu(C9H15O2)3(phen) in P2_1/c, hypothetical, packed as its analogue in COD 7229401", "rev-vdW-DF2": 197.7, "r²SCAN-D4": 176.4, "r²SCAN+rVV10": 206.3}], "agreement": {"margin": 2.0, "all methods": {"on_each_member's_sign": {"agree": 4, "disagree": 0}, "on_each_pair's_order": {"agree": 0, "disagree": 0, "too_close_to_tell": 6}}, "r²SCAN-D4 against rev-vdW-DF2": {"on_each_member's_sign": {"agree": 4, "disagree": 0}, "on_each_pair's_order": {"agree": 0, "disagree": 0, "too_close_to_tell": 6}, "mean_difference": -20.5, "mean_absolute_difference_as_percent_of_the_mean_size": 10.3, "mean_absolute_difference_in_changes_between_members_as_percent_of_their_mean_size": null}, "r²SCAN+rVV10 against rev-vdW-DF2": {"on_each_member's_sign": {"agree": 4, "disagree": 0}, "on_each_pair's_order": {"agree": 0, "disagree": 0, "too_close_to_tell": 6}, "mean_difference": 7.93, "mean_absolute_difference_as_percent_of_the_mean_size": 4.0, "mean_absolute_difference_in_changes_between_members_as_percent_of_their_mean_size": null}}}]}